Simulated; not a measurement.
{"fragment": "CCCC(CF3)O", "formula": "C5OF3", "face": "θ-CuAl₂(101)", "about": "Part of a network of reactions for the thermal atomic layer deposition of CuAl2 on itself. The slab was cut from the crystal at rev-vdW-DF2's lattice (a = 6.044, c = 4.870 Å), and is 6.3 Å thick, with its lowest 42% of atoms held and Al and Cu outermost. In rev-vdW-DF2 its surface energy is 20% above that of the lowest face that was tried, (001), at chemical potentials midway between those of the film's equilibria with its two neighbouring solids. In rev-vdW-DF2's tests of this slab with Cl, CO and an adatom, a finer k-mesh than the energies' moved an energy of adsorption by up to 0.03 eV (2.5%), a wider cell (where the site was the same) by 0.01 eV (1.1%), and more held layers by 0.11 eV (10.4%), where the percentages are of those energies' mean size. By rev-vdW-DF2's static energies this ending would take up more Al even at the film's Al-poor limit, so a lone fragment here binds to a face that would probably be partly covered. The film is taken to be this form of the crystal, though it may grow in another, or be amorphous.", "method": "Plane-wave PAW DFT. rev-vdW-DF2 made the structures and vibrations, from starts that learned potentials proposed, and r²SCAN+rVV10, optB88-vdW and RPBE are single points on those structures. optB88-vdW is close kin to rev-vdW-DF2, so their agreement shows little, and RPBE has no dispersion, so it binds large fragments too weakly. A star marks what is adsorbed. Each fragment is alone in its cell on a clean face, where a film that grows is crowded and rough. Energies are electronic, with no zero-point energy unless they say so. The slab is Al48Cu24, with its lowest 30 atoms held, in a cell of 1.41 nm² by 25 Å, with a dipole correction. Its k-mesh is 2×2 shifted for structures and 3×3 shifted for energies, which are extrapolated from a Gaussian smearing of 0.2 eV. Each energy had a search for lower electronic states. rev-vdW-DF2's also tested for a magnet, and the other methods have spin only where it found one. Free molecules and solids were relaxed in rev-vdW-DF2 too, in cells and meshes of their own, and each method has one cutoff for them and the slab. Atoms count as bonded within 1.22 times the sum of their covalent radii plus 0.1 Å, and hollows of different stacking aren't told apart. Wavenumbers are with the slab held still, so by the reduced mass the stretch of a bond to one of its atoms is too low, by up to about half where that atom is much the lighter.", "search": "The learned potential PET-MAD relaxed 112 starts, which were made by docking it at random sites. It then tried 96 changes to the lowest. Another learned potential relaxed 144 more starts. DFT relaxed 5 of the proposed structures.", "known_errors": ["Against 9 binding energies of H, O and small molecules on Ru, Rh and Ir, derived from measurements, the mean absolute error was 0.33 eV (29% of the mean size) in rev-vdW-DF2, 0.49 (43%) in r²SCAN+rVV10, 0.33 (29%) in optB88-vdW and 0.29 (25%) in RPBE. In rev-vdW-DF2, all of them were too strong. RPBE's error is mostly that of NH₃ and two alkanes, which it binds too weakly or not at all. In rev-vdW-DF2, 7 differences between them of over 0.2 eV (0.61 on average) were 25% off, and 100% had the right sign. So rev-vdW-DF2 missed our pass mark (0.2 eV and 25%, with differences under 50% off and 85% right in sign). Trends between faces are barely tested. No measured case had a halogen, a precursor or a large ligand, or was on Mo or a compound.", "A random 75 early fragments were searched again, about three times as hard and from another seed. In rev-vdW-DF2 that found a state over 0.1 eV lower (3% of a mean formation energy) in 6 of them, by at most 0.8 eV. The larger ones among them had had about 50 to 65 starts on PET-MAD, where later ones have 112."], "first_starts_that_became_something_else_on_PET-MAD": {"CCCC(CF2)O* + F*": 5, "CCCCCF3* + O*": 4, "CCCCF2CO* + F*": 1}, "formation_energy_eV": {"reaction": "5 CH4(g) + H2O(g) + 3 HF(g) → CCCC(CF3)O* + 12.5 H2(g)", "rev-vdW-DF2": 8.81, "r²SCAN+rVV10": 9.44, "optB88-vdW": 8.55, "RPBE": 10.73, "range": "2.18 eV, 23% of their mean size (0.89 eV without RPBE)", "signs": "agree"}, "in_rev-vdW-DF2": {"bonded": "C to 1 Al and 1 Cu (×2); C to 1 Al; O to 1 Al", "bonds_to_the_slab_Å": {"C1–Al(s)": [1.98], "C1–Cu(s)": [2.11], "C2–Al(s)": [2.34], "C3–Cu(s)": [2.06], "C3–Al(s)": [2.27], "O5–Al(s)": [1.82]}, "own_bonds_Å": {"C1–C2": 1.27, "C2–C3": 1.39, "C3–C4": 1.39, "C4–O5": 1.31, "C4–C6": 1.53, "C6–F7": 1.35, "C6–F8": 1.36, "C6–F9": 1.35}, "bader_charge_e": -2.22, "bader_charges_e": {"C1": -0.7, "C2": -0.42, "C3": -0.38, "C4": 0.7, "O5": -1.31, "C6": 1.76, "F7": -0.62, "F8": -0.62, "F9": -0.63}, "work_function_eV": {"clean": 4.6, "with_it": 4.87}, "d_band_centre_of_the_bonded_atoms_when_clean_eV": -3.3, "largest_move_of_a_slab_atom_Å": 0.98, "poses_and_their_eV_above_it_on_the_structures_mesh": [["C to 1 Al and 1 Cu (×2); C to 1 Al; O to 1 Al", 0.0], ["C to 2 Al and 1 Cu; C to 1 Al; C to 1 Cu; O to 1 Al", 0.06], ["C to 3 Al; C to 2 Al and 1 Cu; C to 1 Al and 1 Cu; C to 1 Cu; O to 1 Al", 0.1], ["C to 1 Al and 1 Cu; C to 1 Cu; C to 1 Al; O to 1 Al", 0.35]], "structure_Å": "C1 0.00 0.00 1.04; C2 1.13 0.45 1.39; C3 2.45 0.86 1.20; C4 3.55 0.41 1.92; O5 4.79 0.55 1.52; C6 3.44 -0.42 3.20; F7 4.39 -0.07 4.09; F8 3.62 -1.74 2.91; F9 2.24 -0.29 3.80; Cu(s) -0.20 -1.68 -0.23; Al(s) -1.48 0.74 -0.05; Al(s) 1.84 -0.08 -0.77; Cu(s) 2.80 2.25 -0.28; Al(s) 5.10 1.18 -0.15"}, "notes_on_the_results": {"doubts": ["It moves an atom of the slab by 0.98 Å, so it doesn't simply lie on the face as that was cut."]}, "run_times": ["a search for a fragment's poses with the learned potential PET-MAD (81 atoms): 761 s on 16 vCPUs (AMD EPYC).", "relaxations with a learned potential, and not DFT (81 atoms): 31 s on one shared H100.", "rev-vdW-DF2 relaxation of a slab, 6 runs (72 to 81 atoms): 53 to 360 s each on 16 vCPUs (AMD EPYC, Intel Xeon).", "rev-vdW-DF2 single point on a slab, with a search for lower electronic states, 4 runs (72 to 81 atoms): 18 to 295 s each on 16 vCPUs (AMD EPYC, Intel Xeon).", "r²SCAN+rVV10 single point on a slab, with a search for lower electronic states, 2 runs (72 to 81 atoms): 168 to 322 s each on 16 vCPUs (AMD EPYC, Intel Xeon).", "optB88-vdW single point on a slab, with a search for lower electronic states, 2 runs (72 to 81 atoms): 32 to 81 s each on 16 vCPUs (Intel Xeon).", "RPBE single point on a slab, with a search for lower electronic states, 2 runs (72 to 81 atoms): 27 to 87 s each on 16 vCPUs (AMD EPYC, Intel Xeon).", "rev-vdW-DF2 force constants of an adsorbate by finite differences in the DFT code, 2 runs (81 atoms): 415 to 607 s each on 16 vCPUs (AMD EPYC, Intel Xeon)."]}